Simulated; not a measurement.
{"formula": "BiMg2ScO6", "space_group": "R3", "property": "phonon spectrum", "method": {"name": "harmonic phonons by finite displacements in r²SCAN", "program": "The DFT code for the forces and phonopy 4.13 for the interpolation, with our own scripts for the force constants and sums", "known_error": "In our tests of r²SCAN on insulators without moments, the highest optical frequency at Γ, without any longitudinal shift, was typically 1.3% from the measured one (91 crystals) and the entropy at 298 K 1.2% (62), with nine in ten within about 6 and 4%, but one soft polar mode was 30% too low."}, "notes": ["The force constants are from frozen waves at 4 distinct wavevectors, on a superlattice that is at least 10 Å across.", "The LO–TO splitting is from Born charges and ε∞ found by perturbation theory with r²SCAN.", "The optical frequencies at Γ are without the shift of the longitudinal modes.", "The sums over the modes are given whether or not the crystal survives to each temperature, and leave out anharmonicity and thermal expansion.", "An instability between the calculated wavevectors could be missed, as could a weak one to a uniform strain.", "The Debye temperature is that of a Debye spectrum with the same mean frequency, and can lie far from the usual one, which rests on the sound waves.", "The dispersion's lines are in the reciprocal axes of the conventional cell, and run from Γ up to the wave that doubles the primitive cell. A point with * is interpolated, which is least sure for the lowest branches, and can make a real mode imaginary. At ζ = 0 the longitudinal modes have their shift for that direction.", "Wavevectors q are in the reciprocal axes of the conventional cell.", "The vibrations are calculated without spin–orbit coupling, which can shift them with such heavy atoms.", "The remaining notes are on the crystal's structure and ground state.", "The gap in r²SCAN is typically 20 to 30% too narrow, by our tests."], "values": {"has_imaginary_modes": false, "highest_frequency_cm-1": 684, "optical_frequencies_at_gamma_cm-1": [194, 223, 223, 262, 267, 267, 284, 284, 303, 316, 316, 360, 363, 363, 397, 412, 412, 440, 450, 450, 497, 507, 507, 535, 587, 587, 645], "highest_longitudinal_frequency_at_gamma_cm-1": 684, "frequencies_at_zone_boundary_cm-1": {"q = (0, 1/2, 1)": [102, 109, 126, 178, 188, 219, 253, 270, 272, 276, 290, 299, 318, 322, 346, 358, 390, 401, 411, 440, 443, 460, 478, 499, 531, 539, 554, 585, 644, 669], "q = (0, 0, 3/2)": [106, 106, 133, 175, 175, 212, 269, 282, 282, 300, 300, 301, 337, 337, 356, 356, 364, 402, 412, 412, 438, 438, 482, 519, 524, 524, 575, 575, 655, 670], "q = (1/2, 0, 1/2)": [107, 111, 128, 167, 181, 210, 252, 261, 284, 290, 304, 318, 320, 327, 338, 358, 372, 389, 408, 422, 449, 462, 465, 491, 514, 543, 562, 593, 661, 664]}, "dispersion_cm-1": {"(ζ, 0, 0)": {"ζ = 0": [0, 0, 0, 194, 223, 226, 262, 267, 276, 284, 294, 303, 316, 320, 360, 363, 377, 397, 412, 428, 441, 450, 497, 499, 507, 535, 566, 587, 645, 684], "ζ = 3/4*": [97, 100, 125, 188, 192, 207, 261, 268, 274, 284, 300, 313, 321, 334, 347, 357, 376, 389, 412, 431, 446, 456, 479, 497, 517, 540, 561, 586, 653, 669], "ζ = 3/2": [102, 109, 126, 178, 188, 219, 253, 270, 272, 276, 290, 299, 318, 322, 346, 358, 390, 401, 411, 440, 443, 460, 478, 499, 531, 539, 554, 585, 644, 669]}, "(ζ, ζ, 0)": {"ζ = 0": [0, 0, 0, 194, 223, 226, 262, 267, 276, 284, 294, 303, 316, 320, 360, 363, 377, 397, 412, 428, 441, 450, 497, 499, 507, 535, 566, 587, 645, 684], "ζ = 1/3*": [105, 114, 122, 171, 188, 199, 249, 266, 273, 286, 299, 307, 326, 342, 348, 355, 381, 393, 402, 423, 452, 460, 466, 495, 524, 542, 562, 590, 651, 664], "ζ = 1/2": [102, 109, 126, 178, 188, 219, 253, 270, 272, 276, 290, 299, 318, 322, 346, 358, 390, 401, 411, 440, 443, 460, 478, 499, 531, 539, 554, 585, 644, 669]}, "(0, 0, ζ)": {"ζ = 0": [0, 0, 0, 196, 223, 223, 267, 267, 284, 284, 284, 316, 316, 360, 363, 363, 368, 404, 412, 412, 450, 450, 463, 507, 507, 516, 587, 587, 644, 679], "ζ = 3/4*": [70, 70, 105, 197, 198, 200, 270, 271, 275, 294, 299, 316, 332, 332, 360, 364, 365, 408, 411, 412, 442, 448, 472, 507, 518, 523, 577, 586, 649, 675], "ζ = 3/2": [106, 106, 133, 175, 175, 212, 269, 282, 282, 300, 300, 301, 337, 337, 356, 356, 364, 402, 412, 412, 438, 438, 482, 519, 524, 524, 575, 575, 655, 670]}}, "density_of_states": {"bin_width_cm-1": 40, "percent_of_modes": [0, 1, 6, 3, 7, 3, 10, 11, 10, 8, 7, 9, 6, 6, 5, 0, 7, 0]}, "mean_frequency_cm-1": 365, "mean_frequency_by_element_cm-1": {"Bi": 161, "Mg": 322, "Sc": 279, "O": 428}, "debye_temperature_of_the_mean_frequency_K": 700, "widest_gap_cm-1": 51, "branch_groups": [{"branches": 3, "range_cm-1": [0, 133], "kinetic_energy_percent": {"Bi": 75, "O": 13}}, {"branches": 3, "range_cm-1": [167, 226], "kinetic_energy_percent": {"Sc": 40, "O": 26, "Mg": 25}}, {"branches": 22, "range_cm-1": [248, 593], "kinetic_energy_percent": {"O": 68, "Mg": 23}}, {"branches": 2, "range_cm-1": [644, 684], "kinetic_energy_percent": {"O": 90}}], "zero_point_energy_meV_per_atom": 67.9, "vibrational_free_energy_meV_per_atom": {"50 K": 68, "100 K": 67, "200 K": 60, "298 K": 46, "600 K": -32, "1000 K": -192}, "vibrational_entropy_J_per_K_mol_atoms": {"50 K": 0.7, "100 K": 3.1, "200 K": 10.2, "298 K": 17.0, "600 K": 32.0, "1000 K": 44.2}, "isochoric_heat_capacity_J_per_K_mol_atoms": {"50 K": 1.7, "100 K": 6.1, "200 K": 14.6, "298 K": 19.0, "600 K": 23.2, "1000 K": 24.3}, "isochoric_specific_heat_at_298_K_J_per_g_K": 0.478, "mean_on_site_force_constant_N_per_m": {"Bi": 484, "Mg": 163, "Sc": 241, "O": 190}, "rms_displacement_along_one_axis_at_298_K_Å": {"Bi": 0.055, "Mg": 0.072, "Sc": 0.064, "O": 0.073}, "rms_displacement_along_one_axis_at_0_K_Å": {"Bi": 0.026, "Mg": 0.05, "Sc": 0.04, "O": 0.054}, "rms_displacement_by_axis_at_298_K_Å": {"Bi": {"c": 0.056, "perpendicular to c": 0.054}, "Mg": {"c": 0.076, "perpendicular to c": 0.07}, "Sc": {"c": 0.065, "perpendicular to c": 0.063}, "O": {"c": 0.077, "perpendicular to c": 0.071}}}, "structure": {"cell": {"a": 5.294, "c": 14.24}, "sites": [["Bi", "3a", 0, 0, 0], ["Mg", "3a", 0, 0, 0.2075], ["Mg", "3a", 0, 0, 0.7069], ["Sc", "3a", 0, 0, 0.4955], ["O", "9b", 0.034, 0.6692, 0.7683], ["O", "9b", 0.0336, 0.3659, 0.2687]], "relaxed_in": "r²SCAN", "starting_structure": "a calculated one from the Alexandria database"}, "ground_state": {"method": "r²SCAN", "program": "dft", "energy_above_hull_meV_per_atom": 5, "magnetic_order": "none"}, "notes_on_the_results": {"notes": ["The zone's boundary is listed only where a wave doubles the cell. The softest mode there has 78% of its kinetic energy on Bi and 13% on O. Bi moves furthest."]}, "run_times": {"this_property": ["r²SCAN single point, 93 runs: from 14 s (10 atoms, 128 k-points) to 34 s (20 atoms, 64 k-points) on 4 vCPUs (AMD EPYC), summing to 38 min.", "r²SCAN DFPT permittivity and Born charges with their ground state (10 atoms, 5×5×5 k-mesh, further k-points of its own for the field's response): 12 s on 16 vCPUs (AMD EPYC).", "phonopy, phonon spectrum and thermal properties from given force constants (10 atoms): 4 s on 4 vCPUs (Intel Xeon).", "phonopy, phonon density of states from given force constants (10 atoms): 3 s on 4 vCPUs (Intel Xeon).", "phonopy, phonon dispersion from given force constants (10 atoms): 1 s on 4 vCPUs (Intel Xeon).", "Together these used 2.6 vCPU-hours."]}}